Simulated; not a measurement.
{"formula": "SrGeI4", "space_group": "C2/m", "property": "spin–orbit splittings at the band edges", "method": {"name": "r²SCAN with spin–orbit coupling", "program": "dft", "known_error": "In our tests on 11 semiconductors with no atom heavier than tellurium, r²SCAN's split-off energies were typically 5% under the measured ones (in Carrier and Wei, arXiv:cond-mat/0403409), while its gaps are usually too narrow, and its spin splittings have had only one test against measurement (Sakano et al., arXiv:1205.3005)."}, "notes": ["The bands, and so the gap, were made self-consistent with spin–orbit coupling, with no atom moved.", "The crystal has an inversion, which with time reversal keeps every level twofold, so no band's spins are split.", "Coordinates of k are in the reciprocal axes of the conventional cell.", "The remaining notes are on the crystal's structure and ground state.", "The gap of a halide in r²SCAN+rVV10 is typically 25 to 35% too narrow, by our tests.", "With spin–orbit coupling a gap in r²SCAN+rVV10 is usually too narrow, so it needn't be nearer the real one than the gap without."], "structure": {"cell": {"a": 16.024, "b": 4.453, "c": 7.866, "beta": 120.06}, "sites": [["Sr", "2a", 0, 0, 0], ["Ge", "2d", 0, 0.5, 0.5], ["I", "4i", 0.1254, 0, 0.4802], ["I", "4i", 0.3707, 0, 0.0598]], "relaxed_in": "r²SCAN+rVV10", "starting_structure": "a calculated one from the Alexandria database"}, "values": {"r²SCAN_gap_without_the_coupling_eV": 2.55, "r²SCAN_gap_with_the_coupling_eV": 2.43, "valence_top_at": "near k = (0.04, 0.29, 0.02)", "conduction_bottom_at": "zone-boundary point k = (1, 0, 0)", "valence_spin_splitting_meV": 0, "valence_spin_splitting_coefficient_α_eV_Å": 0, "conduction_spin_splitting_meV": 0, "conduction_spin_splitting_coefficient_α_eV_Å": 0}, "ground_state": {"method": "r²SCAN+rVV10", "program": "dft", "energy_above_hull_meV_per_atom": 29, "magnetic_order": "none"}, "notes_on_the_results": {"notes": ["Without the coupling, neither edge is a threefold level that lies clear of the other bands, so no split-off energy is given."]}, "run_times": {"this_property": ["r²SCAN single point, 2 runs (6 atoms): 12 s (45 k-points) and 34 s (200 k-points) on 4 vCPUs (Intel Xeon).", "r²SCAN single point with band energies, 2 runs (6 atoms, 45 k-points): 24 s (bands at 48 k-points) and 44 s (bands at 105 k-points) on 4 vCPUs (Intel Xeon).", "r²SCAN+SOC single point with band energies (6 atoms, 45 k-points, with a search for the band edges over many further k-points): 13 s on 16 vCPUs (Intel Xeon).", "Together these used 11 vCPU-minutes."]}}